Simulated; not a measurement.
{"step": "N2H4* → 2 NH2*", "covered_by": "N(CH3)2*, 4 in the cell, or 3.6 a nm²", "face": "Mo(321)", "about": "Part of a network of reactions for the thermal atomic layer deposition of Mo on itself. The slab was cut from the crystal at rev-vdW-DF2's lattice (a = 3.149 Å), and is 8.2 Å thick, with its lowest 45% of atoms held. It has narrow (110) terraces, between close-packed steps. In rev-vdW-DF2's tests of this slab with Cl, CO and an adatom, a finer k-mesh than the energies' moved an energy of adsorption by up to 0.02 eV (0.9%), a wider cell (where the site was the same) by 0.010 eV (0.5%), and more held layers by 0.007 eV (0.4%), where the percentages are of those energies' mean size.", "method": "Plane-wave PAW DFT in our DFT code. rev-vdW-DF2 made the structures and vibrations, from starts that learned potentials proposed, and r²SCAN+rVV10, optB88-vdW and RPBE are single points on those structures. optB88-vdW is close kin to rev-vdW-DF2, so their agreement shows little. RPBE has no dispersion, so it binds large fragments too weakly, to the slab and to each other. A star marks what is adsorbed. Energies are electronic, with no zero-point energy unless they say so. PET-MAD ran with D3 dispersion. The slab is Mo66, with its lowest 30 atoms held, in a cell of 1.11 nm² by 25 Å, with a dipole correction. Its k-mesh is 2×2 shifted for structures and 3×3 for energies, which are extrapolated from a Gaussian smearing of 0.2 eV. Each energy had a search for lower electronic states. rev-vdW-DF2's also tested for a magnet, and the other methods have spin only where it found one. In a bond or a structure the slab's atoms are marked (s) and the layer's (l), and z is from the slab's highest atom under the layer alone. Atoms count as bonded within 1.22 times the sum of their covalent radii plus 0.1 Å, and hollows of different stacking aren't told apart. Wavenumbers are with the slab held still, so by the reduced mass the stretch of a bond to one of its atoms is too low, by up to about half where that atom is much the lighter. The layer is held still too, so the stretch of a heavy atom's bond to one of its light atoms can be several times too low. The layer's copies are spectators, and whatever the equation names is added to them. Every structure has that same count, which stay whole on the slab but are arranged anew, and its energy is taken against the layer alone, as its own search arranged it, which needn't be the lowest way. What is added can squeeze the spectators into the rest of a small cell, which can cost more than on a wide face at this coverage. Only a metal atom that is added, bare or in a complex, may bond to spectators, and not if one of its ligands is their like. Any other bond to one counts as another species, and so as another step. Whether such a layer would form, or last at a process's temperature, isn't tested here. Each reactant and product is at its lowest found, in a cell of its own with the whole layer.", "the_layer_alone_in_rev-vdW-DF2": {"copies_by_their_bonds": {"N to 2 Mo": 4}}, "search": "The learned potential PET-MAD began 18 scans and 40 guesses with the bonds half made, tried tops in 112 further arrangements of the spectators, and refined the lowest. DFT tried 2 of its lowest paths, and a lower one may exist. Moves between sites, of the spectators too, are taken to be faster than the step.", "known_errors": ["Against 15 barriers of small molecules on Ru, Rh, Ir and NiAl, derived from measurements (three are those of functionals that match molecular beams, one of them RPBE), the mean absolute error was 0.41 eV (46% of the mean size) in rev-vdW-DF2, 0.50 (55%) in r²SCAN+rVV10, 0.35 (39%) in optB88-vdW and 0.16 (18%) in RPBE. On average rev-vdW-DF2 put the 7 from the gas 0.56 eV (77%) too low, the 5 splittings on the surface 0.29 eV (31%) too low and the 3 recombinations 0.28 eV (22%) too high. In rev-vdW-DF2, 29 differences between them of over 0.2 eV (0.87 on average) were 58% off, and 86% had the right sign. So rev-vdW-DF2 missed our pass mark (0.2 eV and 25%, with differences under 50% off and 85% right in sign). RPBE met it. Trends between faces are barely tested. No measured case had a halogen, a precursor or a large ligand, or was on Mo or a silicide.", "That check is of clean faces. Among spectators only two values were checked, water's binding among O on Ru and CO's barrier to burning among O on Rh (with 0.44 of a layer, against the measured 0.5), and the mean absolute error was 0.18 eV (20% of the mean size) in rev-vdW-DF2, 0.33 (37%) in r²SCAN+rVV10, 0.18 (21%) in optB88-vdW and 0.27 (30%) in RPBE. These are too few for a pass.", "A lower arrangement may exist. A fragment that is no step's reactant has seldom had such a start.", "Of 161 random states and tops on covered faces, a search twice as long from another seed found one lower by over 0.1 eV for 29 (18%), by 1.12 eV at most, and only a higher one for 25. It found one for 1 of the 2 that had none.", "In 14 random cases with no spin in the narrower cells, VASP's r²SCAN+rVV10 gave the saddles' heights over their two ends within 0.008 eV of this program's on average (1.0% of their mean size), and 0.04 eV at worst."], "outcome": "The top is a saddle that was converged on DFT's forces, with a negative curvature along its mode. DFT relaxations from its two sides gave the structures before and after it. Those could stop at 0.05 eV/Å, so either may be a shelf and no true minimum.", "top_above_the_reactants_eV": {"covered": {"rev-vdW-DF2": 0.41, "r²SCAN+rVV10": 0.5, "optB88-vdW": 0.36, "RPBE": 0.45, "range": "0.14 eV, 33% of their mean size (0.14 eV without RPBE)"}, "clean": {"rev-vdW-DF2": 0.15, "r²SCAN+rVV10": 0.21, "optB88-vdW": 0.12, "RPBE": 0.12}}, "top_above_the_free_molecule_eV": {"covered": {"rev-vdW-DF2": -0.78, "r²SCAN+rVV10": -0.82, "optB88-vdW": -0.82, "RPBE": 0.46, "range": "1.28 eV, 178% of their mean size (0.04 eV without RPBE)", "signs": "differ, but only by RPBE's"}, "clean": {"rev-vdW-DF2": -1.72, "r²SCAN+rVV10": -1.85, "optB88-vdW": -1.73, "RPBE": -1.02}}, "top_above_the_products_eV": {"covered": {"rev-vdW-DF2": 3.53, "r²SCAN+rVV10": 4.02, "optB88-vdW": 3.5, "RPBE": 3.41, "range": "0.61 eV, 17% of their mean size (0.52 eV without RPBE)"}, "clean": {"rev-vdW-DF2": 3.62, "r²SCAN+rVV10": 3.94, "optB88-vdW": 3.64, "RPBE": 3.62}}, "reaction_energy_eV": {"covered": {"rev-vdW-DF2": -3.13, "r²SCAN+rVV10": -3.51, "optB88-vdW": -3.14, "RPBE": -2.96, "range": "0.55 eV, 17% of their mean size (0.38 eV without RPBE)", "signs": "agree"}, "clean": {"rev-vdW-DF2": -3.47, "r²SCAN+rVV10": -3.73, "optB88-vdW": -3.52, "RPBE": -3.5}}, "rise_of_the_top_from_the_clean_face_eV": {"rev-vdW-DF2": 0.94, "r²SCAN+rVV10": 1.03, "optB88-vdW": 0.91, "RPBE": 1.48, "range": "0.57 eV, 52% of their mean size (0.12 eV without RPBE)", "signs": "agree"}, "rates": {"about": "By transition-state theory, at kT/h over the highest in free energy of the top and the two sides, with no tunnelling, diffusion or count of equivalent paths. Where two fragments meet, a constant is per site, and is to be multiplied by both coverages. The adsorbate's atoms vibrate harmonically on a rigid slab, with imaginary modes and those under 50 cm⁻¹ raised to that, which understates the entropy of what is loosely bound. They leave out the layer's own vibrations and the entropy of its arrangements.", "°C": [200, 300, 400], "forward": {"rev-vdW-DF2_zero_point_change_to_the_top_eV": -0.11, "rev-vdW-DF2_prefactor_over_the_top_at_300_°C_per_s": "1.4e+13", "log10_rate_constant_per_s": {"rev-vdW-DF2": [9.9, 10.5, 11.0], "r²SCAN+rVV10": [8.9, 9.7, 10.3], "optB88-vdW": [10.4, 11.0, 11.4], "RPBE": [9.4, 10.2, 10.7], "range": [1.5, 1.3, 1.1], "range_without_RPBE": [1.5, 1.3, 1.1]}}, "backward": {"rev-vdW-DF2_zero_point_change_to_the_top_eV": -0.05, "rev-vdW-DF2_prefactor_over_the_top_at_300_°C_per_s": "1.9e+13", "log10_rate_constant_per_s": {"rev-vdW-DF2": [-23.9, -17.4, -12.8], "r²SCAN+rVV10": [-29.1, -21.6, -16.4], "optB88-vdW": [-23.5, -17.1, -12.5], "RPBE": [-22.6, -16.3, -11.9], "range": [6.5, 5.3, 4.5], "range_without_RPBE": [5.6, 4.5, 3.9]}}, "from_the_gas": {"about": "Of an ideal gas that is trapped at every collision, and then either leaves or takes this step, on 15 sites a nm². It assumes a free way to where the path begins, which may be a ready hole in the layer, so the real chance may be orders of magnitude lower.", "collisions_per_site_and_s_at_10_Pa": [14000.0, 13000.0, 12000.0], "log10_chance_per_collision_if_the_way_in_is_free": {"rev-vdW-DF2": [0.0, 0.0, 0.0], "r²SCAN+rVV10": [0.0, 0.0, 0.0], "optB88-vdW": [0.0, 0.0, 0.0], "RPBE": [-8.7, -7.8, -7.2], "range": [8.7, 7.8, 7.2], "range_without_RPBE": [0.0, 0.0, 0.0]}}}, "in_rev-vdW-DF2": {"apart": {"N2H4*": "N to 1 Mo (×2)", "NH2*": "N to 2 Mo"}, "along_the_path": {"before": {"eV_against_the_top_on_the_structures_mesh": -0.4, "parting_N1–N4_Å": 1.46, "bonded": "N to 1 Mo (×2)"}, "top": {"eV_against_the_top_on_the_structures_mesh": 0.0, "parting_N1–N4_Å": 1.83, "bonded": "N to 1 Mo (×2)"}, "after": {"eV_against_the_top_on_the_structures_mesh": -2.46, "parting_N1–N4_Å": 2.81, "bonded": "N to 3 Mo; N to 2 Mo"}}, "at_the_top": {"bonds_to_the_slab_Å": {"N1–Mo(s)": [2.16], "N4–Mo(s)": [2.15]}, "own_bonds_Å": {"N1–H2": 1.04, "N1–H3": 1.03, "N1–N4": 1.83, "N4–H5": 1.03, "N4–H6": 1.03}, "bader_charge_e": -0.32, "bader_charges_e": {"N1": -0.86, "H2": 0.35, "H3": 0.34, "N4": -0.87, "H5": 0.37, "H6": 0.35}, "work_function_eV": {"the_layer_alone": 3.26, "with_it": 2.97}, "wavenumbers_cm-1": "567i 120 159 203 377 402 487 554 805 836 877 951 1409 1428 3127 3300 3344 3420", "to_the_nearest_spectators_Å": ["H3–H(l) 1.85", "H5–H(l) 1.89", "H6–H(l) 2.33"], "structure_Å": "N1 0.00 0.00 0.99; H2 -0.73 -0.73 0.91; H3 0.44 -0.05 1.92; N4 -1.16 1.41 1.07; H5 -2.03 0.96 1.37; H6 -0.75 1.95 1.84; Mo(s) 0.96 0.27 -0.93; Mo(s) -1.04 2.17 -0.94; H(l) 2.12 0.53 2.40; H(l) -3.78 1.35 1.96; H(l) -0.51 3.96 3.00"}}, "doubts": ["The barrier to getting through the layer from the gas has no estimate here, and may be what limits this step."], "run_times": ["a search for a fragment's layers with the learned potential PET-MAD (156 atoms): 4,475 s on 16 vCPUs (AMD EPYC).", "anneals by molecular dynamics, and relaxations with a learned potential, and not DFT (102 atoms): 119 s on one shared H100.", "relaxations with a learned potential, and not DFT (102 atoms): 2 s on one shared H100.", "rev-vdW-DF2 relaxation of a slab in our DFT code, 4 runs (102 atoms): 130 to 244 s each on 16 vCPUs (AMD EPYC, Intel Xeon).", "rev-vdW-DF2 single point on a slab in our DFT code, with a search for lower electronic states, 3 runs (102 to 108 atoms): 28 to 1,363 s each on 16 vCPUs (AMD EPYC, Intel Xeon).", "a search for a fragment's poses with the learned potential PET-MAD (72 atoms): 180 s on 16 vCPUs (AMD EPYC).", "a search for a step's saddles with the learned potential PET-MAD, 2 runs (72 to 108 atoms): 1,104 to 1,960 s each on 16 vCPUs (AMD EPYC, Intel Xeon).", "a search for a fragment's poses among spectators with the learned potential PET-MAD (108 atoms): 518 s on 16 vCPUs (AMD EPYC).", "rev-vdW-DF2 search for a saddle and its ends in our DFT code, with the learned potential PET-MAD choosing the steps (108 atoms): 872 s on 16 vCPUs (AMD EPYC).", "r²SCAN+rVV10 single point on a slab in our DFT code, with a search for lower electronic states, 2 runs (102 to 108 atoms): 192 to 228 s each on 16 vCPUs (AMD EPYC).", "optB88-vdW single point on a slab in our DFT code, with a search for lower electronic states, 2 runs (102 to 108 atoms): 95 to 236 s each on 16 vCPUs (AMD EPYC, Intel Xeon).", "RPBE single point on a slab in our DFT code, with a search for lower electronic states, 2 runs (102 to 108 atoms): 57 to 81 s each on 16 vCPUs (AMD EPYC).", "rev-vdW-DF2 force constants of an adsorbate by finite differences in our DFT code (108 atoms): 843 s on 16 vCPUs (Intel Xeon)."]}